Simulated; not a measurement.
{"formula": "Ag6W3O8(TeO3)4", "space_group": "C2/c", "property": "point defect", "of": {"defect": "interstitial O"}, "method": {"name": "r²SCAN supercell at one k-point, searched from several starting structures in PBEsol, corrected for its size, and set against HSE06's band edges", "program": "VASP 6.6.1, with our DFT code for the band edges and the permittivity, and pydefect 0.10.1 for the correction"}, "notes": ["Charges from 0 to −2 were calculated, in a supercell of 132 atoms whose images lie 11.7 Å apart. There, at one mean-value k-point, away from Γ, VASP relaxed nine defect structures with PBEsol, and then, with r²SCAN, the best at each charge that the defect held. A relaxation stops, often at its first step in the second functional, once it is predicted to gain under 4 meV more in the first or 8 meV in the second, and that gain is counted. One that runs out of steps may have up to 50 meV left. The size correction (after Kumagai and Oba) uses a static permittivity of 17 to 28 by axis.", "By these energies the crystal can't form from O₂ at 1000 K and 1 bar (−1.10 eV for O), so, of the growths that its competing phases allow, the one that needs the least of that gas is taken, whether or not it is the best. These energies put the crystal 10 meV per atom above its competing phases of other formulas, which is within the functional's error, so it is taken as level with them, which narrows the chemical potentials' range or fixes them. From its element at 0 K, whatever else that would form, it costs 0.81 eV less.", "Each charge's spin was chosen at a k-point that splits degenerate levels, and in PBEsol unless another came close there, so a higher one may be the true one. Only its likeliest places were calculated, so a lower one may have been missed. Only the nearest neighbours are listed, so longer bonds may be left out. In such a compound of W, HSE06's gap may be too wide as well as too narrow, and the levels' depths err with it. The edges' error also passes into the formation energies of charged states, and of those with a shallow or localised carrier.", "The remaining notes are on the crystal's structure and ground state.", "r²SCAN puts Cu's and Ag's filled d levels too high, so such a compound's gap is typically 0.8 to 1.5 eV too narrow, and can close.", "With spin–orbit coupling a gap in r²SCAN is usually too narrow, so it needn't be nearer the real one than the gap without."], "caution": "Some of these results are doubtful; see the notes after them.", "values": {"host_band_gap_eV": 3.89, "stable_charges": null, "transition_levels": [{"charges": "0/-2", "above_valence_band_eV": null, "below_conduction_band_eV": null}], "formation_energy_with_fermi_level_at_valence_band_top_eV": {"0": null, "-1": 3.74, "-2": 5.1}, "formation_energy_with_fermi_level_in_mid_gap_eV": 1.21, "growth_for_these_energies": {"chemical_potentials_from_elements_at_0_K_eV": {"O": -0.81}, "in_equilibrium_with": ["the phases into which the crystal would decompose, in its place", "solid WO₃ from the Materials Project", "solid Ag₁₃O₆Te (structure by analogy)", "solid AgTeO₃ from the Materials Project", "solid Ag₂WTe₄O₁₂ (structure by analogy)"]}}, "structure": {"cell": {"a": 29.822, "b": 6.733, "c": 9.532, "beta": 91.77}, "sites": [["Ag", "8f", 0.0289, 0.1014, 0.4054], ["Ag", "8f", 0.1062, 0.15, 0.7025], ["Ag", "8f", 0.1846, 0.1819, 0.9814], ["W", "4e", 0, 0.5645, 0.25], ["W", "8f", 0.1648, 0.3074, 0.344], ["Te", "8f", 0.08, 0.3584, 0.037], ["Te", "8f", 0.2293, 0.3687, 0.6455], ["O", "8f", 0.0296, 0.3053, 0.1482], ["O", "8f", 0.0329, 0.2726, 0.6518], ["O", "8f", 0.0463, 0.4968, 0.8893], ["O", "8f", 0.0828, 0.1156, 0.9465], ["O", "8f", 0.1248, 0.1861, 0.2304], ["O", "8f", 0.1473, 0.4392, 0.8369], ["O", "8f", 0.1499, 0.2374, 0.5163], ["O", "8f", 0.2075, 0.367, 0.1743], ["O", "8f", 0.2091, 0.0567, 0.336], ["O", "8f", 0.2278, 0.4119, 0.4474]], "relaxed_in": "r²SCAN", "starting_structure": "a measured one from the Crystallography Open Database"}, "ground_state": {"method": "r²SCAN", "program": "our DFT code", "energy_above_hull_meV_per_atom": 10, "magnetic_order": "none"}, "notes_on_the_results": {"notes": ["Aligned by the mean electrostatic potential, HSE06's valence-band top lies 0.78 eV below r²SCAN's, and its conduction-band bottom 0.37 eV above r²SCAN's, whose gap is 2.73 eV with the supercell's settings. These values leave out spin–orbit coupling, which narrows the ground state's gap by 0.11 eV. Unless it is said below, a deep level stays put while those edges move, so its depth changes by that edge's shift.", "At a charge of −2, it has 1 Te at 1.83 Å and 1 Ag at 2.23 Å, and one O atom has moved 1.1 Å away from it. At a charge of 0, it has 1 Te at 1.95 Å and 2 Ag at 2.03 to 2.22 Å, and one O atom has moved 0.9 Å off its site.", "The following capture's numbers are only for information, and aren't settled, since the energy of one of its two charges isn't. At a charge of 0 the defect can capture an electron from the conduction-band bottom, which frees 2.45 eV. The atoms then move, by 7.4 amu^½ Å in mass-weighted distance, and give 0.72 eV to phonons, so the emission peaks at 1.73 eV. Of that relaxation, 0.24 eV is the correction for the cell's size, mostly for the ions' polarisation beyond it. The motion and its forces are only those within the cell. By the forces that set off that motion, the phonons' mean energy is 53 meV, and so the Huang–Rhys factor is 14. That makes the band 0.46 eV wide at half its height in the cold, and 0.52 eV at 300 K. The two states' parabolas cross 1.0 eV up, which is the classical barrier to capture without light. Any error in HSE06's gap passes into these energies. This capture is at the level (0/−1), 1.44 eV above the valence-band top and 2.45 eV below the conduction-band bottom. That isn't among the levels above, since the state at a charge of −1 seems to miss being stable by 0.04 eV (which isn't settled) where it comes nearest. In that state, with one unpaired electron and 77% of the atoms' spin on one Ag and two O, it has 1 Te at 1.91 Å and 2 Ag at 2.11 to 2.24 Å, and 3 O atoms have moved 0.7 Å away from it. Stiff modes rule the phonons' mean energy, and far softer ones the atoms' motion, so that Huang–Rhys factor can't be trusted. The electron is taken from its band's edge, though by this method it first traps itself in this crystal, by 0.75 eV, which would lower the zero-phonon line by as much. In our tests in GaN, this method's emission peaks were 0.15 to 0.9 eV too low.", "No run was made at a positive charge, since the search stops where PBEsol shows no level of the defect's own for more holes, so such a state isn't ruled out.", "This method gives each carrier all of its band edge's move from r²SCAN to HSE06, or none of it, though a carrier may really take a part. Carriers that several atoms near the defect share are given none, which may leave the calculated state too low at a charge of 0 and −1. So the energy at a charge of 0 turns on that, and isn't settled. That leaves the list of stable charges and the level (0/−2) unsettled.", "These numbers aren't settled, and are only for information. The charges that came out stable are 0 and −2. With the Fermi level at the valence-band top, the formation energy came out at 2.30 eV at a charge of 0. Counted from the valence-band top, the runs put the level (0/−2) at 1.40 eV.", "With the Fermi level less than 1.34 eV below the conduction-band bottom its energy is below zero, so it would form until it had pushed the Fermi level back.", "The remaining notes are on the crystal's structure and ground state.", "The ground state's band edges weren't searched for again with spin–orbit coupling, so its gap with that may be too wide."], "on_the_method": {"known_error": "This sort of defect wasn't checked systematically, but donors' levels deeper than 0.1 eV were 0.4 eV from measured ones on average, and anion vacancies' 0.6 eV; formation energies were 0.5 eV off for Schottky and Frenkel pairs, nearly all in halides, and a like calculation of neutral oxygen vacancies was 0.8 eV off."}}, "run_times": {"this_property": ["Our DFT code, r²SCAN single point (66 atoms, 15 k-points): 19 s on 16 vCPUs (AMD EPYC).", "Our DFT code, HSE06 single point with band energies (66 atoms, 6 k-points, bands at 5 k-points): 8.6 min on 32 vCPUs (AMD EPYC).", "Our DFT code, r²SCAN single point with band energies (66 atoms, 25 k-points, bands at 4 k-points): 22 s on 16 vCPUs (AMD EPYC).", "Our DFT code, r²SCAN DFPT Γ-point phonons, permittivity and Born charges with their ground state (66 atoms, 25 k-points, further k-points of its own for the field's response): 34 min on 16 vCPUs (AMD EPYC).", "pydefect, finite-size charge corrections, 17 runs: 2 to 12 s each on 4 vCPUs, summing to 80 s.", "Its runs, timed or not, include those on the perfect crystal, and any on an element, but not those behind its hull of competing phases."]}}